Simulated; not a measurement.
{"formula": "RbCoScS3", "space_group": "P2_1/m", "property": "refractive index and optical absorption", "method": {"name": "r²SCAN by independent particles, moved to HSE06's gap, without excitons, local fields, phonons or spin–orbit coupling", "program": "dft", "known_error": "We have no test on magnets, and in our tests on 54 other crystals with direct gaps over 1.2 eV, it missed the refractive index measured below the gap by 3% on average."}, "notes": ["HSE06 can open a false gap in a magnetic chalcogenide, pnictide or intermetallic compound of V, Cr, Fe, Co or Ni that is really a metal, or make a real gap far too wide: in one of our tests three times the measured one.", "The onsets share the error of HSE06's gap. In our tests on 44 magnetic insulators of 3d metals, HSE06 missed the measured gap, mostly an edge of absorption, by 0.7 eV on average, and was usually too wide.", "The remaining notes are on the crystal's structure and ground state.", "r²SCAN's large moments can open a gap in a chalcogenide or pnictide of Fe, Co or Ni that is really a metal, as FeSe is, though a real gap may also be over twice as wide.", "r²SCAN can choose the wrong magnetic order, or give one to a crystal that really has none."], "caution": "Some of these results are doubtful; see the notes after them.", "values": {"refractive_index_at_long_wavelengths": 2.2, "electronic_permittivity": 4.82, "refractive_index_at_589_nm": 2.35, "refractive_index_at_589_nm_by_polarisation": {"at 28° from a": 2.09, "at 50° from c": 2.46, "along b": 2.48}, "birefringence_at_long_wavelengths": 0.263, "birefringence_at_589_nm": 0.396, "abbe_number": null, "onset_of_direct_absorption_at_1_per_μm_eV": 2.74, "onset_above_band_gap_eV": 0.52, "onset_of_direct_absorption_at_10_per_μm_eV": 2.75, "direct_absorption_at_589_nm_per_μm": 0, "efficiency_of_an_ideal_solar_cell_0.5_μm_thick_by_direct_absorption_percent": 6.3}, "structure": {"cell": {"a": 8.808, "b": 3.807, "c": 9.389, "beta": 111.86}, "sites": [["Rb", "2e", 0.2164, 0.25, 0.2405], ["Co", "2e", 0.0813, 0.25, 0.609], ["Sc", "2e", 0.6677, 0.25, 0.134], ["S", "2e", 0.1288, 0.25, 0.8612], ["S", "2e", 0.5231, 0.25, 0.8466], ["S", "2e", 0.8104, 0.25, 0.4555]], "relaxed_in": "r²SCAN", "starting_structure": "a calculated one from the Open Quantum Materials Database"}, "ground_state": {"method": "r²SCAN", "program": "dft", "energy_above_hull_meV_per_atom": 5, "magnetic_order": "antiferromagnetic"}, "notes_on_the_results": {"notes": ["Every transition is moved up by 1.79 eV, which makes the least direct gap 2.74 eV, as in HSE06. The band gap in HSE06 is 2.23 eV, and without phonons nothing is absorbed between the two.", "The transition across r²SCAN's least direct gap is weak: its Kane energy 2|p|²/m is 0.15 eV, as a mean over polarisations. No transition at that point up to 3.0 eV higher has a mean Kane energy of 1 eV. But absorption is strong just above that gap, so the transition across the least direct gap doesn't describe the edge.", "Some polarisation reaches 1 per μm at 2.74 eV, and at 3.37 eV all of them do, a spread of 0.63 eV. The first polarisation lies along b and the last at 25° from a, 90° apart.", "Up to 10 eV, the mean ε₂, smoothed by 0.1 eV, has 6 peaks, of which the lowest in energy and the most prominent are 2.3 at 2.8 eV, 1.7 at 3.4 eV, 3.8 at 4.8 eV and 4.9 at 8.1 eV.", "The mean index rises by 0.2148 from 656 to 486 nm, for an Abbe number of 6.3, which doesn't count, since the crystal absorbs at or near those wavelengths.", "Sunlight (AM1.5G) offers 10.2 mA/cm² above the band gap of 2.23 eV, of which a film 500 nm thick on a mirror, with no reflection at its front, absorbs 3.6 by direct transitions. With only the radiative loss of a perfect absorber with that gap, a film's efficiency would be 6.3%. With so indirect a gap a real film also absorbs with a phonon's help, as silicon does, and could be far more efficient. That is as uncertain as the absorption near the edge.", "The shift exceeds the gap that it corrects, so the strength of the absorption near the edge is uncertain. Where that absorption is strong, the index is uncertain too, even at long wavelengths. In a magnet one shift for all transitions is crude, and those within an ion's own shell, which colour many such crystals, are missing."]}, "run_times": {"this_property": ["HSE06 single point with band energies (24 atoms, 18 k-points, bands at 9 k-points, spin-polarised): 93 s on 32 vCPUs (Intel Xeon).", "r²SCAN single point with independent-particle optics (24 atoms, 72 k-points, 257 bands, k·p interpolation between the k-points, spin-polarised): 2.5 min on 16 vCPUs (Intel Xeon).", "r²SCAN single point with independent-particle optics (24 atoms, 72 k-points, 1 k-point for the optics, 76 empty bands, spin-polarised): 98 s on 16 vCPUs (Intel Xeon).", "Together these used 1.9 vCPU-hours."]}}